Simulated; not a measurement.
{"material": "Pmmn RuB₂(100) on Cmcm TiSi₂(010)", "family": "joints between two conductors", "design": {"substrate": "TiSi2 Cmcm", "film": "RuB2", "fit": 1}, "method": "One abrupt interface between two stoichiometric slabs in vacuum, at 0 K, with the film strained to the substrate. Indices are on the axes of each space group's standard setting. Each crystal was relaxed beforehand in r²SCAN+rVV10 in VASP. The learned potential PET-MAD ranked its faces and endings, and with D3 chose the arrangement, and but for magnetic metals and some other magnets set the film's thinning and inner displacements and each slab's far face, which DFT holds as they are. r²SCAN+rVV10 in our DFT code (PAW, 480 eV, dipole correction) relaxed up to 6 Å on each side of the interface, and the same atoms of each slab alone, for up to three pairs of endings. The values are those of the pair with the highest work of separation less the cost of its two cuts, which is the potential's less what the bare slabs gain in DFT.", "check_against_measurements": {"summary": "The works were compared with published values for 30 pairs. The 6 pairs of solid elements, whose values rest on estimated surface energies, were 0.27 J/m² off (root mean square), but the 24 of a metal on a carbide, nitride or boride, mostly measured as liquid drops and then raised by 28% (the median by which the solid metals' calculated surface energies exceed their liquids' measured surface tensions), were 1.3 J/m² too high on average, and their differences hardly beat predicting none (1.15 against 1.26 J/m²). The work functions of 41 faces, nearly all of elements, were 0.31 eV off, and 0.11 eV too low on average. Works between other compounds, and the distance, are unchecked. About a fifth of the library was added after this comparison: most of its magnets, ordered alloys and semimetals, every crystal of over 24 atoms, and those with Pr, Nd or a noble gas.", "properties": {"work of separation": {"bar": "missed, with an error in a change of 1.18 J/m², against a bar of 0.45 and 1.44 for predicting no change", "least_change_taken_as_resolved": "1.45 J/m²"}, "contact potential": {"bar": "missed, with an error in a change of 0.41 eV, against a bar of 0.30 and 0.82 for predicting no change", "least_change_taken_as_resolved": "0.45 eV"}}}, "warnings": ["Nothing tests how far the two crystals would react in time, or whether this interface could be grown. Other faces, endings or oxygen contents can give very different values."], "substrate": {"formula": "TiSi2", "space_group": "Cmcm", "lattice_lengths_A": [3.522, 13.501, 3.563], "face": "(010)", "cells_in_the_ending": 1, "outer_planes_before_relaxing": "Ti, Si at 0.6 Å, Si at 2.2 Å, Ti at 2.8 Å", "on_the_relaxed_bare_face": "each element's outermost atom lies at a depth of 0.0 Å for Si and 0.4 Å for Ti", "bare_work_function_eV": 3.91}, "film": {"formula": "RuB2", "space_group": "Pmmn", "lattice_lengths_A": [2.861, 4.645, 4.038], "face": "(100)", "cells_in_the_ending": 1, "outer_planes_before_relaxing": "RuB₂, RuB₂ at 1.4 Å, RuB₂ at 2.9 Å", "on_the_relaxed_bare_face": "each element's outermost atom lies at a depth of 0.0 Å for B and 0.2 Å for Ru", "note": "The lattice lengths are the unstrained crystal's, and the bare levels the strained film's.", "bare_work_function_eV": 5.16}, "fit": "4 cells of RuB₂(100) on 6 of TiSi₂(010), with [001] along [10-2], in 75.3 Å² and 168 atoms; the film is strained by +4.5% and −3.9% in the plane and +0.0% along its normal", "values": {"work_of_separation_J_per_m2": 3.43, "shortest_distance_across_A": 2.03, "contact_potential_eV": 1.26}, "standard_errors": {"work_of_separation_J_per_m2": 0.08, "contact_potential_eV": 0.17, "shortest_distance_across_A": 0.03}, "definitions": {"work_of_separation_J_per_m2": "The energy to part the interface into two relaxed slabs, with the film still strained.", "shortest_distance_across_A": "The shortest distance between an atom of the substrate and one of the film.", "contact_potential_eV": "The film's work function less the substrate's, on the bare faces that join.", "standard_errors": "Rough allowances for tied endings, a field in a slab, charge in r²SCAN's bands or a semimetal's gap on the k-mesh. They aren't statistical, and leave out the method's own error."}, "search": ["the learned potential PET-MAD, with D3's dispersion, relaxed 30 placings of 3 pairs of endings, and has a work of separation of 3.92 J/m² for this one", "TiSi₂ ends, before relaxing and in one cell of its face, in Ti, Si at 0.6 Å, Si at 2.2 Å, Ti at 2.8 Å", "RuB₂ ends, before relaxing and in one cell of its face, in RuB₂, RuB₂ at 1.4 Å, RuB₂ at 2.9 Å"], "other_endings": ["in the same DFT with TiSi₂ ending in Si, Ti at 0.6 Å, Si₂ at 2.6 Å, which ranks 0.06 J/m² behind: contact potential +0.91 eV and work of separation 3.27 J/m², with a bare work function of 4.25 eV for TiSi₂ and B–Si nearest across (its joined cell's furthest atom, of Si, moved 0.81 Å)", "in the same DFT with TiSi₂ ending in Si₂, Ti at 2.0 Å, Si at 2.6 Å, which ranks 0.38 J/m² behind: contact potential −0.13 eV and work of separation 3.06 J/m², with a bare work function of 5.29 eV for TiSi₂ and B–Si nearest across (its joined cell's furthest atom, of B, moved 0.31 Å)", "another pair of endings ties with the first, in this ranking or in the potential's alone, so its values could have come first"], "bonding": "shortest distance across 2.03 Å (B–Si, the film's atom first); contacts within 1.17 times their covalent radii and 0.7 Å of both atoms' shortest: B–Si 5.3 per nm² at 2.03–2.26 Å, B–Ti 14.6 per nm² at 2.21–2.82 Å, Ru–Ti 5.3 per nm² at 2.42–2.82 Å, Ru–Si 5.3 per nm² at 2.52–2.84 Å", "structure": {"cell_A": [[3.522, 7.127, 0.0], [-7.045, 7.127, 0.0], [0.0, 0.0, 38.4]], "symbols": "Si Si Ti Si Si Ti Si Si Ti Si Si Ti Si Si Ti Si Si Ti Si Si Ti Si Si Ti Si Si Ti Si Si Ti Si Si Ti Si Si Ti Si Si Ti Si Si Ti Si Si Ti Si Si Ti Si Si Ti Si Si Ti Si Si Ti Si Si Ti Si Si Ti Si Si Ti Si Si Ti Si Si Ti Ru B B Ru B B Ru B B Ru B B Ru B B Ru B B Ru B B Ru B B Ru B B Ru B B Ru B B Ru B B Ru B B Ru B B Ru B B Ru B B Ru B B Ru B B Ru B B Ru B B Ru B B Ru B B Ru B B Ru B B Ru B B Ru B B Ru B B Ru B B Ru B B Ru B B Ru B B Ru B B", "substrate_atoms": 72, "positions_from_the_learned_potential_A": [[-3.53, 4.46, 7.67], [-1.76, 6.24, 7.68], [-1.76, 4.46, 9.7], [-3.53, 6.24, 10.18], [-0.0, 4.45, 11.8], [-1.76, 6.24, 12.42], [-1.77, 4.46, 14.37], [-3.52, 6.26, 14.4], [-3.53, 4.47, 16.35], [-1.73, 6.31, 16.94], [-1.92, 4.54, 18.5], [-0.17, 6.31, 19.05], [-3.53, 8.02, 7.67], [-1.76, 9.81, 7.68], [-1.76, 8.02, 9.7], [-3.53, 9.8, 10.18], [-0.0, 8.02, 11.8], [-1.76, 9.8, 12.42], [-1.75, 8.02, 14.38], [-3.51, 9.8, 14.42], [-3.48, 8.08, 16.37], [-1.69, 9.9, 17.17], [-1.73, 8.26, 18.89], [0.29, 9.6, 19.22], [-3.53, 11.58, 7.67], [-5.29, 6.24, 7.68], [-1.76, 11.58, 9.7], [-3.53, 13.36, 10.18], [-3.52, 4.45, 11.8], [-5.28, 6.24, 12.42], [-1.76, 11.59, 14.39], [-3.53, 13.35, 14.4], [-3.52, 11.55, 16.37], [-5.32, 6.23, 17.08], [-1.22, 11.63, 18.94], [-3.52, 6.67, 18.77], [-0.0, 0.89, 7.67], [-5.29, 9.81, 7.68], [-5.29, 8.02, 9.7], [-0.0, 2.67, 10.18], [-3.52, 8.02, 11.8], [-5.28, 9.8, 12.42], [-5.29, 8.02, 14.39], [-0.01, 2.68, 14.4], [-0.03, 0.87, 16.33], [-5.31, 9.69, 17.17], [-5.5, 8.11, 19.64], [-3.63, 9.95, 19.09], [-0.0, 4.46, 7.67], [1.76, 6.24, 7.68], [1.76, 4.46, 9.7], [-0.0, 6.24, 10.18], [-3.52, 11.58, 11.8], [1.76, 6.24, 12.42], [1.76, 4.43, 14.38], [0.01, 6.23, 14.41], [-0.02, 4.44, 16.37], [1.76, 6.15, 16.89], [1.64, 4.53, 18.67], [-3.34, 13.11, 19.2], [-0.0, 8.02, 7.67], [-1.76, 2.68, 7.68], [1.76, 8.02, 9.7], [-0.0, 9.8, 10.18], [-0.0, 0.89, 11.8], [-1.76, 2.67, 12.42], [1.76, 8.02, 14.36], [-0.0, 9.81, 14.4], [0.02, 8.03, 16.36], [-1.8, 2.68, 16.92], [1.88, 7.87, 18.4], [-0.15, 2.72, 18.93], [-4.04, 11.29, 30.65], [-3.11, 4.49, 30.7], [-2.45, 12.7, 30.73], [-4.19, 5.77, 29.47], [-0.64, 10.78, 29.42], [-2.32, 11.5, 29.45], [-3.99, 11.29, 27.92], [-3.17, 4.5, 27.99], [-2.36, 12.68, 27.99], [-4.17, 5.79, 26.56], [-0.58, 10.8, 26.55], [-2.3, 11.53, 26.55], [-4.0, 11.32, 25.06], [-3.16, 4.52, 25.12], [-2.33, 12.7, 25.12], [-4.16, 5.83, 23.76], [-0.57, 10.85, 23.67], [-2.29, 11.56, 23.66], [-3.98, 11.37, 22.09], [-3.14, 4.59, 22.24], [-2.35, 12.75, 22.25], [-4.18, 5.89, 21.0], [-0.6, 10.92, 20.85], [-2.27, 11.6, 20.77], [-5.81, 7.73, 30.65], [-1.35, 8.05, 30.7], [-4.21, 9.14, 30.73], [-2.43, 9.33, 29.47], [-2.4, 7.22, 29.42], [-4.08, 7.94, 29.45], [-5.76, 7.73, 27.92], [-1.41, 8.06, 27.99], [-4.12, 9.12, 27.99], [-2.4, 9.36, 26.56], [-2.35, 7.24, 26.55], [-4.07, 7.97, 26.55], [-5.74, 7.75, 25.11], [-1.39, 8.08, 25.14], [-4.08, 9.14, 25.14], [-2.38, 9.38, 23.79], [-2.33, 7.27, 23.7], [-4.02, 8.0, 23.7], [-5.65, 7.79, 22.24], [-1.35, 8.08, 22.32], [-3.99, 9.17, 22.25], [-2.17, 9.45, 21.09], [-2.25, 7.28, 20.75], [-3.84, 8.11, 20.78], [-1.4, 5.95, 30.65], [3.05, 6.27, 30.7], [0.19, 7.36, 30.73], [1.97, 7.55, 29.47], [2.0, 5.44, 29.42], [0.32, 6.15, 29.45], [-1.35, 5.95, 27.92], [2.99, 6.28, 27.99], [0.28, 7.34, 27.99], [2.0, 7.57, 26.56], [2.06, 5.46, 26.55], [0.34, 6.18, 26.55], [-1.34, 5.97, 25.1], [3.0, 6.3, 25.11], [0.33, 7.36, 25.13], [2.02, 7.62, 23.72], [2.09, 5.5, 23.63], [0.38, 6.21, 23.7], [-1.29, 6.0, 22.23], [3.03, 6.38, 22.2], [0.35, 7.46, 22.33], [1.93, 7.69, 20.85], [2.01, 5.57, 20.73], [0.47, 6.22, 21.15], [0.36, 9.51, 30.65], [1.29, 2.71, 30.7], [-1.57, 3.79, 30.73], [0.21, 3.98, 29.47], [0.24, 1.88, 29.42], [-1.44, 2.59, 29.45], [0.41, 9.51, 27.92], [1.23, 2.71, 27.99], [-1.48, 3.77, 27.99], [0.24, 4.01, 26.56], [0.3, 1.9, 26.55], [-1.42, 2.62, 26.55], [0.42, 9.54, 25.09], [1.25, 2.73, 25.14], [-1.44, 3.79, 25.13], [0.27, 4.04, 23.77], [0.33, 1.93, 23.69], [-1.38, 2.66, 23.68], [0.45, 9.6, 22.19], [1.31, 2.76, 22.29], [-1.42, 3.84, 22.24], [0.4, 4.14, 21.03], [0.28, 1.96, 20.96], [-1.35, 2.75, 20.83]], "relaxed_positions_A": [[-3.53, 4.46, 7.67], [-1.76, 6.24, 7.68], [-1.76, 4.46, 9.7], [-3.53, 6.24, 10.18], [-0.0, 4.45, 11.8], [-1.76, 6.24, 12.42], [-1.77, 4.46, 14.41], [-3.53, 6.26, 14.43], [-3.54, 4.5, 16.4], [-1.72, 6.32, 17.01], [-1.77, 4.52, 18.55], [-0.12, 6.32, 19.15], [-3.53, 8.02, 7.67], [-1.76, 9.81, 7.68], [-1.76, 8.02, 9.7], [-3.53, 9.8, 10.18], [-0.0, 8.02, 11.8], [-1.76, 9.8, 12.42], [-1.75, 8.03, 14.4], [-3.52, 9.81, 14.44], [-3.47, 8.06, 16.39], [-1.73, 9.83, 17.17], [-1.75, 8.23, 19.01], [0.15, 9.84, 19.26], [-3.53, 11.58, 7.67], [-5.29, 6.24, 7.68], [-1.76, 11.58, 9.7], [-3.53, 13.36, 10.18], [-3.52, 4.45, 11.8], [-5.28, 6.24, 12.42], [-1.77, 11.6, 14.42], [-3.53, 13.36, 14.43], [-3.52, 11.56, 16.41], [-5.3, 6.36, 17.13], [-1.67, 11.66, 18.7], [-3.46, 6.43, 18.91], [-0.0, 0.89, 7.67], [-5.29, 9.81, 7.68], [-5.29, 8.02, 9.7], [-0.0, 2.67, 10.18], [-3.52, 8.02, 11.8], [-5.28, 9.8, 12.42], [-5.29, 8.03, 14.43], [-0.0, 2.67, 14.42], [-0.07, 0.89, 16.37], [-5.3, 9.69, 17.25], [-5.38, 8.04, 19.62], [-3.61, 9.97, 19.23], [-0.0, 4.46, 7.67], [1.76, 6.24, 7.68], [1.76, 4.46, 9.7], [-0.0, 6.24, 10.18], [-3.52, 11.58, 11.8], [1.76, 6.24, 12.42], [1.76, 4.44, 14.42], [-0.0, 6.24, 14.42], [-0.01, 4.43, 16.4], [1.73, 6.19, 17.02], [1.63, 4.52, 18.74], [-3.49, 13.33, 19.07], [-0.0, 8.02, 7.67], [-1.76, 2.68, 7.68], [1.76, 8.02, 9.7], [-0.0, 9.8, 10.18], [-0.0, 0.89, 11.8], [-1.76, 2.67, 12.42], [1.75, 8.02, 14.39], [-0.01, 9.83, 14.42], [0.0, 8.05, 16.37], [-1.81, 2.69, 16.99], [1.72, 7.96, 18.53], [-0.11, 2.62, 19.02], [-4.0, 11.22, 30.82], [-3.07, 4.42, 30.87], [-2.4, 12.63, 30.9], [-4.15, 5.69, 29.64], [-0.59, 10.71, 29.59], [-2.27, 11.43, 29.62], [-3.95, 11.22, 28.09], [-3.13, 4.42, 28.15], [-2.31, 12.61, 28.15], [-4.12, 5.72, 26.73], [-0.54, 10.73, 26.72], [-2.26, 11.46, 26.72], [-3.94, 11.23, 25.25], [-3.11, 4.45, 25.27], [-2.28, 12.61, 25.28], [-4.15, 5.74, 23.89], [-0.52, 10.76, 23.82], [-2.24, 11.45, 23.82], [-3.95, 11.23, 22.35], [-3.02, 4.56, 22.4], [-2.33, 12.62, 22.41], [-4.24, 5.73, 21.09], [-0.64, 10.84, 21.22], [-2.32, 11.49, 20.86], [-5.76, 7.66, 30.82], [-1.31, 7.98, 30.87], [-4.16, 9.07, 30.9], [-2.39, 9.26, 29.64], [-2.35, 7.15, 29.59], [-4.03, 7.86, 29.62], [-5.71, 7.66, 28.09], [-1.37, 7.99, 28.15], [-4.07, 9.05, 28.15], [-2.36, 9.28, 26.73], [-2.3, 7.17, 26.72], [-4.02, 7.89, 26.72], [-5.69, 7.66, 25.28], [-1.34, 8.01, 25.28], [-4.03, 9.05, 25.29], [-2.37, 9.29, 23.92], [-2.28, 7.16, 23.83], [-3.99, 7.89, 23.83], [-5.68, 7.68, 22.39], [-1.29, 7.97, 22.46], [-3.98, 9.04, 22.38], [-2.13, 9.36, 21.23], [-2.21, 7.18, 20.91], [-3.78, 8.0, 20.87], [-1.36, 5.88, 30.82], [3.1, 6.2, 30.87], [0.24, 7.28, 30.9], [2.02, 7.48, 29.64], [2.05, 5.37, 29.59], [0.37, 6.08, 29.62], [-1.31, 5.87, 28.09], [3.04, 6.21, 28.15], [0.33, 7.26, 28.15], [2.05, 7.5, 26.73], [2.1, 5.39, 26.72], [0.38, 6.11, 26.72], [-1.27, 5.89, 25.26], [3.06, 6.22, 25.28], [0.38, 7.29, 25.28], [2.1, 7.54, 23.88], [2.14, 5.41, 23.82], [0.45, 6.14, 23.87], [-1.14, 5.91, 22.37], [3.05, 6.24, 22.34], [0.44, 7.38, 22.44], [2.07, 7.61, 21.01], [2.18, 5.42, 20.78], [0.6, 6.11, 21.24], [0.41, 9.44, 30.82], [1.34, 2.64, 30.87], [-1.52, 3.72, 30.9], [0.26, 3.91, 29.64], [0.29, 1.8, 29.59], [-1.39, 2.52, 29.62], [0.46, 9.44, 28.09], [1.28, 2.64, 28.15], [-1.43, 3.7, 28.15], [0.28, 3.94, 26.73], [0.34, 1.82, 26.72], [-1.38, 2.55, 26.72], [0.49, 9.46, 25.25], [1.3, 2.65, 25.3], [-1.38, 3.72, 25.28], [0.34, 3.96, 23.91], [0.39, 1.85, 23.86], [-1.33, 2.6, 23.83], [0.55, 9.51, 22.34], [1.35, 2.66, 22.44], [-1.35, 3.78, 22.38], [0.46, 4.01, 21.13], [0.37, 1.86, 21.06], [-1.32, 2.67, 20.95]], "largest_force_eV_per_A": 0.069}, "run_times": ["structure search with the learned potential PET-MAD and D3 (168 atoms): 344 s on 16 vCPUs (AMD EPYC).", "r²SCAN+rVV10 relaxation of a slab in our DFT code, 7 runs (72 to 168 atoms): 49 to 601 s each on 16 vCPUs (Intel Xeon).", "r²SCAN+rVV10 single point of a slab in our DFT code, 7 runs (72 to 168 atoms): 49 to 260 s each on 16 vCPUs (Intel Xeon)."]}